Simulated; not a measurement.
{"title": "HCl breaking the last Si–O back bond of (*O)SiF₃, on α-quartz SiO₂(10-10) with 7.6 vicinal silanols per nm² (after 2 HF)", "sort": "cleavage of the last back bond", "process": "chemical etching, by neutral molecules or atoms in a vacuum, with no ions, light or solvent", "equation": "(*O)SiF₃ + HCl(g) → *OH + SiClF₃(g)", "notation": "A star marks an atom that is bound to the rest of the solid, a dot a dangling bond, and (g) one molecule or atom in the gas.", "surface": "α-quartz SiO₂(10-10) with 7.6 vicinal silanols per nm². On the reacting Si atom, F took the place of OH. The surface had already been through (*O)₃SiF + HF(g) → (*O)₂SiF₂ + *OH. Then came (*O)₂SiF₂ + HF(g) → (*O)SiF₃ + *OH. Each earlier step gave the lowest such product that a search found, whatever its barrier.", "molecules": ["HCl, hydrogen chloride"], "series": [{"series": "A molecule breaks one of a surface atom's bonds (the proton's relay: none; the surface: α-quartz SiO₂(10-10) with 7.6 vicinal silanols per nm²; the site: 1; the bond: to *O (a back bond); the atom's end groups: F₃; the atom's bonds to the solid: 1; the earlier steps: 2 × HF)", "what_changes": "the etchant", "here": "HCl"}, {"series": "A molecule breaks one of a surface atom's bonds (the etchant: HCl; the proton's relay: none; the atom's end groups: F₃; the atom's bonds to the solid: 1; the earlier steps: 2 × HF; the kind of bond: one to the solid)", "what_changes": "the surface and its site", "here": "α-quartz SiO₂(10-10) with 7.6 vicinal silanols per nm²; site 1; (*O)SiF₃; bond to *O (a back bond)"}, {"series": "A molecule breaks one of a surface atom's bonds (the etchant: HCl; the proton's relay: none; the surface: α-quartz SiO₂(10-10) with 7.6 vicinal silanols per nm²; the site: 1; the atom's end groups at first: F; the kind of bond: one to the solid; the earlier steps' gas: HF)", "what_changes": "the number of earlier steps on that atom", "here": "2, (*O)SiF₃, bond to *O (a back bond)"}], "method": {"slab": "The slab was cut from the bulk crystal, with six planes of Si. Its lowest layers are held at the bulk's places, and their cut bonds are capped with OH. Its top was annealed with the learned potential PET-MAD-S 1.6, and r²SCAN+rVV10 then chose among several forms. For this record DFT relaxed all but the 50 held atoms of the slab's 123 (Si₃₀H₂₁O₆₉F₃), in a periodic cell of 11.12 by 11.80 Å at 85° (1.31 nm²) that is 25 Å high. The cell's sides and the held atoms' places were set beforehand, with our DFT code, another plane-wave PAW code.", "dft": "Plane-wave PAW DFT in VASP 6.6.1, with a cutoff of 500 eV, the Γ point alone, Gaussian smearing of 0.01 eV and a dipole correction. Each gas is one molecule in a box, at the same cutoff. The PAW datasets are VASP's Cl_h, F_GW_new, H_GW, O_GW_new and Si, whose projectors are applied in real space on slabs. Structures were converged on r²SCAN+rVV10's own forces, to 0.03 eV/Å unless a doubt says otherwise, by our optimiser, in which a learned potential only chooses the next point. A few later relaxations took BFGS steps instead. Each energy is then a single point from a fresh start, with its total moment held at a whole number. Where a closed shell on a slab had orbitals that polarise easily, or a narrow gap, a start with opposed moments was tried too, and a triplet if that won, if the gap was narrow or, in r²SCAN+rVV10, if one atom had filled and empty levels close together. A molecule with a small gap was tried at other total moments. Other methods began from r²SCAN+rVV10's moments, and on a slab kept an open shell's total. The lowest state is given, and that search can miss a lower one. The values in HSE06-D3(BJ), rev-vdW-DF2 and RPBE are such single points on r²SCAN+rVV10's structures, and not those methods' own minima or saddles. RPBE has no dispersion term, so can put a state that dispersion binds, as it does a large adsorbed molecule, far too high. Short launches in RPBE start each run, seed its spins, and print the charges of r²SCAN+rVV10's orbitals, which they then hold still. Their energies and forces, of which VASP can warn, aren't used. HSE06's exact exchange is on VASP's coarser grid (PRECFOCK = Fast), which by an estimate puts about 1% of such cases off by 0.02 to 0.05 eV, or over 10% of a small value.", "search": "Paths were searched with the potential PET-MAD (PET-MAD-S 1.6, learned from r²SCAN without spin), with D3(BJ) added. From 1 choice of reacting atoms it relaxed 153 poses with the bonds half made, tried to climb from 3 of them to saddles, and drove the bonds from 16 other starts, and found 16 paths, repeats included. 3 of the lowest paths were then tried in DFT. The record gives one that runs downhill from the gas if there is one, and otherwise the lowest, preferring those without side reactions. Each saddle has a negative curvature in DFT, and was followed down on both sides. A lower path, or another reaction altogether, may exist. Any barrier between the gas and the path's start wasn't searched for in DFT. Beside those counts, a second search from 24 new starts, with another learned potential, offered DFT one further path. The path that is given came from it. The lowest product was also sought by a second search, from new starts. DFT also relaxed an adsorbed form that was built from a like step's. That gave the adsorbed complex.", "clusters": "A value “on a cluster” is the slab's in HSE06-D3(BJ), plus the named method's less HSE06-D3(BJ)'s on H4ClF3OSi2, which is cut from each structure around the reacting atoms, with H on its 3 cut bonds. A gas is its own cluster. Those runs are PySCF's, all-electron and scalar-relativistic (X2C), with density fitting and no counterpoise correction. The functionals are in x2c-TZVPPall with added diffuse functions, and the VV10 and rVV10 terms are evaluated on densities that were converged without them. CCSD(T) is on restricted Hartree–Fock orbitals in x2c-TZVPPall, with a frozen core, and without the empty natural orbitals that MP2 and HSE06 hardly fill. MP2 adds those orbitals and the step to x2c-QZVPPall with diffuse functions, without extrapolating. Whatever the cluster leaves out, such as most of a molecule's binding by dispersion, stays the hybrid's. As a test of the cut, the change from r²SCAN+rVV10 to HSE06-D3(BJ) in the reaction energy differs by 0.02 eV between cluster and slab, or 6% of that value. In six steps of deposition, ωB97M-V's values on a cluster lay a mean 0.07 eV (6%) from its values on the whole slab in our DFT code, mostly binding more, and 0.19 eV (25%) for one adsorption.", "zero_point_terms": "They are harmonic, from the vibrations of 8 atoms at and around the reacting bonds, with all the others held. DFT's are from central differences of 0.03 Å, which soften the turning of an X–H, so that a free H₂'s or HF's reads up to about 200i cm⁻¹. "}, "known_errors": ["Where 17 saddles from the same search were set against experiments, mostly for small molecules on silicon and metals, r²SCAN+rVV10's energy from the gas was off by 0.38 eV on average (70% of their mean size), and too low in 16. Against seven measured activation energies of eliminations from silanes, halodisilanes and germanes in the gas, r²SCAN+rVV10 with zero-point terms was off by 0.18 eV on average (8%), and missed our mark on the changes between like reactions (0.28 eV off, or about 100% of their mean size). On those molecules ωB97M-V (7%) and CCSD(T) (5%) met our marks. The highest step of one atom's removal didn't predict the measured activation energies of eight whole etches of Si and SiO₂, and missed our mark. Three of those, all by halogens or their atoms, had a stage for which no path to a stable product was found, and the other five were off by 0.8 eV on average (about 80%). These checks, and any counts of repeated searches, are from calculations in our DFT code, another code. The quickest 26 of 28 steps that were searched afresh in both codes had the same sort of outcome, though in one a search found only a part of the path. Their r²SCAN+rVV10 barriers and other energies differed by a mean 0.018 eV (under 2%), and by at most 0.05 eV but for two reaction energies (0.13 and 0.28 eV), whose searches probably found different products. The other 2 weren't compared.", "In a random 44 steps with a whole barrier, a harder search from another seed moved that by a mean 0.04 eV (3%), and lowered no highest saddle by over 0.05 eV, but in two it found only a barrier 0.3 or 0.5 eV (5 or 48%) higher. Of eight with a partial or stray path, it lowered one by 1.05 eV (75% of those barriers' mean). Of 11 with no barrier, it gave a saddle in one. ", "Energies are electronic ones, extrapolated to no smearing, with no zero-point, thermal or entropy terms and no spin–orbit coupling. They hold for this slab and coverage, and the slab's size wasn't varied for this case.", "A surface that earlier steps prepared may not be in its lowest form. "], "doubts": ["Some of these results are doubtful; see the notes after them."], "reacting_bonds": {"mechanism_searched": "The reacting Si atom gains Cl, and the O atom from which it parts gains H.", "site_and_mechanism": "directly", "bonds_to_form": ["Si71–Cl124", "O77–H125"], "bonds_to_break": ["Cl124–H125", "Si71–O77"]}, "outcome": "Two saddles were found on the path.", "values": [{"quantity": "barrier", "definition": "The energy of saddle 1 less that of the adsorbed complex. It's the path's largest rise from a minimum to a later saddle. The path itself starts 1.00 eV above the latter, and no barrier between those two was calculated.", "eV": {"r²SCAN+rVV10": 1.49, "CCSD(T) on a cluster": null, "HSE06-D3(BJ)": 1.48, "rev-vdW-DF2": 1.43, "RPBE": 1.49, "ωB97M-V on a cluster": null}, "agreement": "The slab's 3 methods with dispersion span 0.06 eV, or 4% of r²SCAN+rVV10's value.", "zero_point_term_to_add_eV": {"r²SCAN+rVV10": 0.06}}, {"quantity": "saddle's energy from the gas", "definition": "The energy of saddle 1 less that of the reactants apart. It's negative where the saddle lies below the gas's level.", "eV": {"r²SCAN+rVV10": 0.97, "CCSD(T) on a cluster": 1.19, "HSE06-D3(BJ)": 1.01, "rev-vdW-DF2": 0.98, "RPBE": 1.53, "ωB97M-V on a cluster": 1.03}, "agreement": "The slab's 3 methods with dispersion agree on the sign, and span 0.04 eV, or 4% of r²SCAN+rVV10's value. RPBE, without dispersion, has the same sign as r²SCAN+rVV10.", "zero_point_term_to_add_eV": {"r²SCAN+rVV10": 0.12}}, {"quantity": "reverse barrier", "definition": "The energy of saddle 1 less that of the path's end. It's the largest such rise on the way back from the path's end.", "eV": {"r²SCAN+rVV10": 0.96, "CCSD(T) on a cluster": 1.09, "HSE06-D3(BJ)": 1.01, "rev-vdW-DF2": 1.0, "RPBE": 1.36, "ωB97M-V on a cluster": 1.01}, "agreement": "The slab's 3 methods with dispersion span 0.05 eV, or 5% of r²SCAN+rVV10's value.", "zero_point_term_to_add_eV": {"r²SCAN+rVV10": 0.0}}, {"quantity": "largest rise", "definition": "Each method's own largest rise from one state to a later one, between the reactants and the products, among the states that it calculated. In r²SCAN+rVV10 it's from the adsorbed complex to saddle 1.", "eV": {"r²SCAN+rVV10": 1.49, "CCSD(T) on a cluster": null, "HSE06-D3(BJ)": 1.48, "rev-vdW-DF2": 1.43, "RPBE": 1.53, "ωB97M-V on a cluster": null}, "agreement": "The slab's 3 methods with dispersion span 0.06 eV, or 4% of r²SCAN+rVV10's value.", "zero_point_term_to_add_eV": {"r²SCAN+rVV10": 0.06}}, {"quantity": "adsorption energy", "definition": "The energy of the adsorbed complex less that of the reactants apart. It's negative where the gas binds, before it reacts. Only places near the reacting sites were searched.", "eV": {"r²SCAN+rVV10": -0.52, "CCSD(T) on a cluster": null, "HSE06-D3(BJ)": -0.48, "rev-vdW-DF2": -0.46, "RPBE": 0.05, "ωB97M-V on a cluster": null}, "agreement": "The slab's 3 methods with dispersion agree on the sign, and span 0.06 eV, or 12% of r²SCAN+rVV10's value. RPBE, without dispersion, has the opposite sign to r²SCAN+rVV10.", "zero_point_term_to_add_eV": {"r²SCAN+rVV10": 0.06}}, {"quantity": "reaction energy", "definition": "The energy of the products apart less that of the reactants apart. It's negative where the step releases energy. The surface after was relaxed from this path's end, and may not be in its lowest form.", "eV": {"r²SCAN+rVV10": 0.33, "CCSD(T) on a cluster": 0.39, "HSE06-D3(BJ)": 0.29, "rev-vdW-DF2": 0.2, "RPBE": -0.21, "ωB97M-V on a cluster": 0.33}, "agreement": "The slab's 3 methods with dispersion agree on the sign, and span 0.13 eV, or 39% of r²SCAN+rVV10's value. RPBE, without dispersion, has the opposite sign to r²SCAN+rVV10.", "zero_point_term_to_add_eV": {"r²SCAN+rVV10": 0.11}}, {"quantity": "reaction energy before anything leaves", "definition": "The energy of the path's end less that of the reactants apart.", "eV": {"r²SCAN+rVV10": 0.01, "CCSD(T) on a cluster": 0.1, "HSE06-D3(BJ)": 0.0, "rev-vdW-DF2": -0.02, "RPBE": 0.18, "ωB97M-V on a cluster": 0.02}, "agreement": "The slab's 3 methods with dispersion lie on both sides of zero, and span 0.03 eV.", "zero_point_term_to_add_eV": {"r²SCAN+rVV10": 0.12}}, {"quantity": "desorption energy of what leaves", "definition": "The energy of the products apart less that of the path's end. It includes the surface's relaxation afterwards, and no barrier to it was searched for.", "eV": {"r²SCAN+rVV10": 0.32, "CCSD(T) on a cluster": 0.28, "HSE06-D3(BJ)": 0.29, "rev-vdW-DF2": 0.22, "RPBE": -0.39, "ωB97M-V on a cluster": 0.31}, "agreement": "The slab's 3 methods with dispersion agree on the sign, and span 0.10 eV, or 31% of r²SCAN+rVV10's value. RPBE, without dispersion, has the opposite sign to r²SCAN+rVV10.", "zero_point_term_to_add_eV": {"r²SCAN+rVV10": -0.01}}], "rate_constants": {"about": "log₁₀ of rates in s⁻¹ over one saddle at one site, by harmonic transition-state theory. Each takes its method's energies, and r²SCAN+rVV10's quantum vibrations of the atoms that the zero-point terms cover, with those under 50 cm⁻¹ raised to that. The spread is that of the methods with dispersion. It isn't the whole error, since tunnelling, other paths, anharmonic motion and the other atoms' entropy are left out. None is given where a barrier is too low for the theory, or from a molecule that the method binds by under 3kT. They haven't been checked against measurements, and aren't rates of growth or etching.", "tables": [{"of": "From the gas over saddle 1. It's for a free site and an ideal gas at 1 Torr, and holds while adsorbed molecules mostly desorb again. None is given where they would mostly fill the site.", "rates": [{"celsius": 25, "log10_per_second": {"r²SCAN+rVV10": -16.3, "CCSD(T) on a cluster": -19.9, "HSE06-D3(BJ)": -16.9, "rev-vdW-DF2": -16.4, "RPBE": -25.8, "ωB97M-V on a cluster": -17.3}, "spread_in_decades": 3.6}, {"celsius": 250, "log10_per_second": {"r²SCAN+rVV10": -8.6, "CCSD(T) on a cluster": -10.6, "HSE06-D3(BJ)": -8.9, "rev-vdW-DF2": -8.6, "RPBE": -14.0, "ωB97M-V on a cluster": -9.1}, "spread_in_decades": 2.0}, {"celsius": 600, "log10_per_second": {"r²SCAN+rVV10": -4.3, "CCSD(T) on a cluster": -5.6, "HSE06-D3(BJ)": -4.5, "rev-vdW-DF2": -4.4, "RPBE": -7.6, "ωB97M-V on a cluster": -4.7}, "spread_in_decades": 1.3}]}, {"of": "From the adsorbed complex over saddle 1. The molecule can desorb instead, so this doesn't rank gases by how readily they react.", "rates": [{"celsius": 25, "log10_per_second": {"r²SCAN+rVV10": -14.4, "HSE06-D3(BJ)": -14.3, "rev-vdW-DF2": -13.5, "RPBE": null}, "spread_in_decades": 0.9}, {"celsius": 250, "log10_per_second": {"r²SCAN+rVV10": -3.2, "HSE06-D3(BJ)": -3.2, "rev-vdW-DF2": -2.7, "RPBE": null}, "spread_in_decades": 0.5}, {"celsius": 600, "log10_per_second": {"r²SCAN+rVV10": 2.7, "HSE06-D3(BJ)": 2.8, "rev-vdW-DF2": 3.1, "RPBE": null}, "spread_in_decades": 0.4}]}, {"of": "Backwards from the path's end over saddle 1. The molecule can desorb instead, so this doesn't rank gases by how readily they react.", "rates": [{"celsius": 25, "log10_per_second": {"r²SCAN+rVV10": -4.8, "CCSD(T) on a cluster": -6.8, "HSE06-D3(BJ)": -5.6, "rev-vdW-DF2": -5.3, "RPBE": null, "ωB97M-V on a cluster": -5.5}, "spread_in_decades": 2.0}, {"celsius": 250, "log10_per_second": {"r²SCAN+rVV10": 2.1, "CCSD(T) on a cluster": 0.9, "HSE06-D3(BJ)": 1.7, "rev-vdW-DF2": 1.8, "RPBE": null, "ωB97M-V on a cluster": 1.7}, "spread_in_decades": 1.2}, {"celsius": 600, "log10_per_second": {"r²SCAN+rVV10": 5.7, "CCSD(T) on a cluster": 5.0, "HSE06-D3(BJ)": 5.5, "rev-vdW-DF2": null, "RPBE": null, "ωB97M-V on a cluster": 5.5}}]}]}, "notes": ["A separate search over sites and conformers found no product of this equation alone that lies more than 0.05 eV below this path's.", "CCSD(T) on a cluster gave no energy for the adsorbed complex. That calculation wasn't run.", "ωB97M-V on a cluster gave no energy for the adsorbed complex. That calculation wasn't run."], "states": {"about": "All of these are r²SCAN+rVV10's, unless a key names another method. An atom's number is its place in the cell, and a bonded neighbour is any atom within about 1.3 times the sum of the covalent radii, which at a saddle can be a mere contact. Energies count from the surface before the step, with any arriving gas far away. An imaginary wavenumber is from DFT's curvature along a direction that the optimiser's model gave, so its size is roughly a lower limit. Stiff vibrations are the harmonic ones above 1300 cm⁻¹, of the atoms around the reacting bonds alone. A slab's gap and edges are those of the whole thin slab at its k-points, surface states and underside included, so they aren't the material's own. Where a molecule has no bound empty level, its LUMO is a state of its box. The dipole is the whole cell's, and is positive where its positive end is on top. Bader's charges are from VASP's smooth valence density, in basins that critic2 found, and in tests lay up to 0.23 e from those of our DFT code (about 6% of Si's, and 10% of H's). ", "in_order": [{"state": "the surface before the step", "is": "a minimum", "lengths_Å": {"Si71–O77": 1.6}, "bonded_neighbours_Å": {"Si71": "F119 1.57, F120 1.57, F122 1.57, O77 1.60", "O77": "Si71 1.60, Si67 1.64"}, "bader_charges_e": {"Si71": 3.28, "O77": -1.62}, "gap_eV": {"r²SCAN+rVV10": 6.17, "HSE06-D3(BJ)": 7.29}, "band_edges_from_the_vacuum_eV": {"r²SCAN+rVV10": {"highest_filled": -8.33, "lowest_empty": -2.16}, "HSE06-D3(BJ)": {"highest_filled": -9.28, "lowest_empty": -2.0}}, "dipole_e_Å": -0.33, "angles_deg": {"Si71–O77–Si67": 134}}, {"state": "the arriving gas", "is": "a molecule of HCl", "lengths_Å": {"Cl124–H125": 1.28}, "stiff_vibrations_per_cm": [2979], "bonded_neighbours_Å": {"Cl124": "H125 1.28", "H125": "Cl124 1.28"}, "bader_charges_e": {"Cl124": -0.3, "H125": 0.3}, "homo_lumo_gap_eV": {"r²SCAN+rVV10": 7.79, "HSE06-D3(BJ)": 8.3}}, {"state": "the adsorbed complex", "is": "a minimum off the path, the lowest that was found with the gas whole, which may lie at another site", "energy_eV": -0.52, "lengths_Å": {"Cl124–H125": 1.33, "H125–O111": 1.67, "Cl124–H108": 2.48}, "stiff_vibrations_per_cm": [2258], "bonded_neighbours_Å": {"H108": "O103 0.97", "O111": "H115 0.99, Si72 1.64", "Cl124": "H125 1.33", "H125": "Cl124 1.33"}, "bader_charges_e": {"H108": 0.66, "O111": -1.49, "Cl124": -0.44, "H125": 0.42, "sum over the atoms from the gas": -0.02}, "gap_eV": {"r²SCAN+rVV10": 6.26, "HSE06-D3(BJ)": 7.39}, "dipole_e_Å": -0.21}, {"state": "the path's start", "is": "a minimum", "energy_eV": 0.48, "lengths_Å": {"Si71–Cl124": 3.42, "O77–H125": 2.06, "Cl124–H125": 1.3, "Si71–O77": 1.62}}, {"state": "saddle 1", "is": "a saddle", "energy_eV": 0.97, "lengths_Å": {"Si71–Cl124": 2.83, "O77–H125": 1.0, "Cl124–H125": 2.13, "Si71–O77": 1.72}, "angles_deg": {"H125–Cl124–Si71": 51, "O77–Si71–Cl124": 74, "Cl124–H125–O77": 129, "Si71–O77–H125": 105}, "stiff_vibrations_per_cm": [3089], "bonded_neighbours_Å": {"Si71": "F122 1.55, F120 1.56, F119 1.57, O77 1.72", "O77": "H125 1.00, Si71 1.72, Si67 1.78", "Cl124": "none", "H125": "O77 1.00"}, "bader_charges_e": {"Si71": 3.27, "O77": -1.56, "Cl124": -0.71, "H125": 0.7}, "gap_eV": {"r²SCAN+rVV10": 5.97, "HSE06-D3(BJ)": 6.97}, "dipole_e_Å": -0.32}, {"state": "intermediate 1", "is": "a minimum", "energy_eV": 0.63, "lengths_Å": {"Si71–Cl124": 2.26, "O77–H125": 1.02, "Cl124–H125": 2.74, "Si71–O77": 1.8}}, {"state": "saddle 2", "is": "a saddle", "energy_eV": 0.7, "lengths_Å": {"Si71–Cl124": 2.18, "O77–H125": 1.0, "Cl124–H125": 2.62, "Si71–O77": 1.91}, "angles_deg": {"H125–Cl124–Si71": 61, "O77–Si71–Cl124": 85, "Cl124–H125–O77": 88, "Si71–O77–H125": 113}, "stiff_vibrations_per_cm": [1332, 3084], "bonded_neighbours_Å": {"Si71": "F120 1.58, F122 1.60, F119 1.62, O77 1.91, Cl124 2.18", "O77": "H125 1.00, Si67 1.71, Si71 1.91", "Cl124": "Si71 2.18", "H125": "O77 1.00"}, "bader_charges_e": {"Si71": 3.22, "O77": -1.54, "Cl124": -0.72, "H125": 0.7}, "gap_eV": {"r²SCAN+rVV10": 6.1, "HSE06-D3(BJ)": 7.23}, "dipole_e_Å": -0.6}, {"state": "the path's end", "is": "a minimum", "energy_eV": 0.01, "lengths_Å": {"Si71–Cl124": 2.01, "O77–H125": 0.97, "Cl124–H125": 3.25, "Si71–O77": 3.05}, "stiff_vibrations_per_cm": [3562], "bonded_neighbours_Å": {"Si71": "F120 1.56, F122 1.57, F119 1.57, Cl124 2.01", "O77": "H125 0.97, Si67 1.62", "Cl124": "Si71 2.01", "H125": "O77 0.97"}, "bader_charges_e": {"Si71": 3.22, "O77": -1.52, "Cl124": -0.73, "H125": 0.7}, "gap_eV": {"r²SCAN+rVV10": 6.24, "HSE06-D3(BJ)": 7.35}, "dipole_e_Å": -0.31}, {"state": "the surface after the step", "is": "a minimum", "lengths_Å": {"O77–H125": 0.97}, "stiff_vibrations_per_cm": [3604], "bonded_neighbours_Å": {"O77": "H125 0.97, Si67 1.63", "H125": "O77 0.97"}, "bader_charges_e": {"O77": -1.51, "H125": 0.7}, "gap_eV": {"r²SCAN+rVV10": 6.35, "HSE06-D3(BJ)": 7.48}, "band_edges_from_the_vacuum_eV": {"r²SCAN+rVV10": {"highest_filled": -8.5, "lowest_empty": -2.14}, "HSE06-D3(BJ)": {"highest_filled": -9.43, "lowest_empty": -1.94}}, "dipole_e_Å": -0.3}, {"state": "the leaving gas", "is": "a molecule of SiClF₃", "lengths_Å": {"Si71–Cl124": 2.0}, "bonded_neighbours_Å": {"Si71": "F122 1.57, F120 1.57, F119 1.57, Cl124 2.00", "Cl124": "Si71 2.00"}, "bader_charges_e": {"Si71": 3.22, "Cl124": -0.74}, "homo_lumo_gap_eV": {"r²SCAN+rVV10": 8.68, "HSE06-D3(BJ)": 9.22}}]}, "structures": {"about": "Positions in Å of the reacting groups and the atoms that hold them, with the vacuum along +z. The minima and saddles are r²SCAN+rVV10's. The slab is periodic in its plane, so two bonded atoms may be printed a cell apart.", "the path's start": "Si67 5.21 6.95 13.67; Si71 4.18 7.88 16.32; O77 4.72 8.03 14.81; F119 3.98 6.40 16.79; F120 5.24 8.52 17.29; F122 2.84 8.67 16.48; Cl124 4.76 11.19 15.67; H125 4.82 10.09 14.99", "saddle 1": "Si67 5.16 7.08 13.71; Si71 4.20 8.64 16.37; O77 4.69 8.46 14.73; F119 3.81 7.18 16.78; F120 5.40 8.99 17.29; F122 2.88 9.46 16.50; Cl124 4.95 11.21 15.47; H125 4.79 9.39 14.37", "saddle 2": "Si67 5.33 7.21 13.62; Si71 4.20 9.12 15.99; O77 5.02 8.74 14.31; F119 3.23 7.87 15.64; F120 5.28 8.46 16.92; F122 3.03 9.84 16.81; Cl124 5.09 11.10 15.78; H125 5.01 9.52 13.69", "the path's end": "Si67 5.34 7.22 13.58; Si71 4.58 9.02 17.06; O77 5.26 8.75 14.11; F119 3.41 8.24 16.37; F120 5.95 8.31 16.85; F122 4.29 9.04 18.60; Cl124 4.64 10.93 16.42; H125 4.90 9.45 13.54"}, "notes_on_the_results": {"doubts": ["The path's start lies 1.00 eV above the adsorbed complex. No path up to it was converged, so a higher saddle may lie there."]}, "run_times": ["search for the lowest product with the learned potential PET-MAD and D3(BJ), 3 runs (121 to 125 atoms): 685 to 834 s each on 16 vCPUs (AMD EPYC).", "relaxations with the learned potential PET-MAD and D3(BJ) (123 atoms): 735 s on 8 vCPUs (AMD EPYC).", "search for the step's paths with the learned potential PET-MAD and D3(BJ) (125 atoms): 5,954 s on 16 vCPUs (AMD EPYC).", "starts for a second search with the learned potential PET-MAD and D3(BJ) (125 atoms): 392 s on 8 vCPUs (AMD EPYC).", "searches for saddles and their ends with a learned potential, and not DFT (125 atoms): 71 s on one shared H100.", "single points on a second search's paths with the learned potential PET-MAD and D3(BJ) (125 atoms): 90 s on 4 vCPUs (AMD EPYC).", "first guesses at the step's saddles with the learned potential PET-MAD and D3(BJ) (125 atoms): 653 s on 16 vCPUs (AMD EPYC).", "relaxations with a learned potential, and not DFT (120 atoms): 26 s on one shared H100.", "checks of the proposed structures with the learned potential PET-MAD and D3(BJ) (125 atoms): 37 s on 8 vCPUs (Intel Xeon).", "single points of a molecule or a capped cluster in HSE06-D3(BJ), ωB97M-V, r²SCAN+rVV10, in a triple-zeta basis, in PySCF, 7 runs (2 to 11 atoms): 6 to 83 s each on 8 vCPUs (AMD EPYC).", "CCSD(T) of a molecule or a capped cluster in a triple-zeta basis, with MP2 in a quadruple-zeta one, in PySCF, 4 runs (2 to 9 atoms): 8 to 99 s each on 8 vCPUs (AMD EPYC).", "CCSD(T) of a molecule or a capped cluster in a triple-zeta basis, with MP2 in a quadruple-zeta one, in PySCF, 3 runs (11 atoms): 133 to 196 s each on 16 vCPUs (AMD EPYC, Intel Xeon)."]}